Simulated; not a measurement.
{"formula": "V2RhIr9", "space_group": "P4/mmm", "property": "orbital make-up of the electronic states", "method": {"name": "r²SCAN, with Löwdin's projections of the states", "program": "our DFT code", "known_error": "In our tests on 61 crystals, our DFT code and VASP agreed within 0.05 eV on a centre and 1 point on a share nine times in ten, but another choice of orbitals often changes a share by 10 to 60% of itself, and typically moves a centre by 0.1 eV, or by 0.3 for an early metal's d and 0.7 for a metal's p."}, "notes": ["Our DFT code projects the states on free atoms' orbitals, made orthogonal by Löwdin's method, and our own script averages over energy, so counts and shares are approximate.", "A shell's centre is the mean energy of the middle 80% of its filled states, over all its element's atoms, and its marks are the means around their 10% and 90% points. Its count includes its share of the bonds, so a formally empty shell has one too.", "Energies are from the Fermi level, and states are counted down to −12 eV, or −17 for V 3d. A shell may have gaps between its marks, so its centre is a mean and needn't be a level. Weight in a distant band can pull a mark far out, and the centre too.", "Densities of states are of both spins, and are converged to about 5%, except beside narrow peaks and in dips. Those at the Fermi level are averaged over about 0.1 eV, so beside a steep edge they take in its tail.", "The rest of the states lies in shells that aren't named, such as most elements' outer s, or in no orbital, as between the atoms. Most metals' empty p shells aren't projected on, so their neighbours' counts and shares take in part of that weight.", "These states are calculated without spin–orbit coupling, which would split Ir 5d."], "structure": {"cell": {"a": 3.818, "c": 11.455}, "sites": [["V", "2g", 0, 0, 0.3316], ["Rh", "1a", 0, 0, 0], ["Ir", "1c", 0.5, 0.5, 0], ["Ir", "2e", 0, 0.5, 0.5], ["Ir", "2h", 0.5, 0.5, 0.3349], ["Ir", "4i", 0, 0.5, 0.1705]], "relaxed_in": "r²SCAN", "starting_structure": "a calculated one from the Alexandria database"}, "values": {"filled_shells": {"V 3d": {"electrons_per_atom": 3.8, "centre_eV": -2.62, "lower_mark_eV": -6.0, "upper_mark_eV": -0.5}, "Rh 4d": {"electrons_per_atom": 8.2, "centre_eV": -3.24, "lower_mark_eV": -6.3, "upper_mark_eV": -0.6}, "Ir 5d": {"electrons_per_atom": 7.8, "centre_eV": -3.77, "lower_mark_eV": -6.5, "upper_mark_eV": -1.0}}, "states_at_the_fermi_level_per_eV_per_atom": 0.79, "mean_states_per_eV_per_atom_in_ranges_from_the_fermi_level": {"−1.5 to 0 eV": 0.96, "−0.3 to 0 eV": 0.87, "0 to 0.3 eV": 0.75, "0 to 1.5 eV": 1.02}, "shares_at_the_fermi_level_percent": {"Ir 5d": 59, "V 3d": 18, "Rh 4d": 17, "the rest": 6}, "states_at_the_fermi_level_per_eV_per_atom_of_its_element": {"V 3d": 0.85, "Rh 4d": 1.56, "Ir 5d": 0.62}}, "ground_state": {"method": "r²SCAN", "program": "our DFT code", "energy_above_hull_meV_per_atom": 25, "magnetic_order": "none"}, "notes_on_the_results": {"notes": ["Within 1.5 eV of the Fermi level the density of states, per eV and atom and averaged over about 0.1 eV, is highest (1.45) at +1.45 eV. Within 1.5 eV of the Fermi level it is lowest (0.72) at +0.25 eV."]}, "run_times": {"this_property": ["Our DFT code, r²SCAN single point with density of states (12 atoms, 243 k-points, 1,734-point k-mesh for the density of states): 25 s on 16 vCPUs (Intel Xeon)."]}}